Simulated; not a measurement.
{"formula": "MgAs4", "space_group": "P4_12_12", "property": "point defect", "of": {"defect": "Si on As's site", "site": ["As", "8b", 0.0692, 0.676, 0.7975]}, "method": {"name": "DD-RSH-CAM supercell at one k-point, with the atoms held where r²SCAN left them after a search in PBEsol, and corrected for its size", "program": "VASP 6.6.1, with our DFT code for the band gap and the permittivities, and pydefect 0.10.1 for the correction", "known_error": "Four deep acceptors' levels were 0.4 to 1.2 eV deeper than measured."}, "notes": ["Only the nearest neighbours are listed, so longer bonds may be left out.", "The remaining notes are on the crystal's structure and ground state.", "The gap in r²SCAN is typically 20 to 30% too narrow, by our tests."], "caution": "Some of these results are doubtful; see the notes after them.", "values": {"host_band_gap_eV": 1.47, "stable_charges": [1, 0, -1], "transition_levels": [{"charges": "+1/0", "above_valence_band_eV": 0.3, "below_conduction_band_eV": 1.17}, {"charges": "0/-1", "above_valence_band_eV": 0.38, "below_conduction_band_eV": 1.09}]}, "structure": {"cell": {"a": 5.435, "c": 15.895}, "sites": [["Mg", "4a", 0.1974, 0.1974, 0], ["As", "8b", 0.0205, 0.9007, 0.1251], ["As", "8b", 0.0692, 0.676, 0.7975]], "relaxed_in": "r²SCAN", "starting_structure": "a measured one from the Crystallography Open Database"}, "ground_state": {"method": "r²SCAN", "program": "our DFT code", "energy_above_hull_meV_per_atom": 0, "magnetic_order": "none"}, "notes_on_the_results": {"notes": ["Charges from +1 to −1 were calculated, in a supercell of 80 atoms whose images lie 10.9 Å apart. There, at one mean-value k-point, away from Γ, VASP relaxed ten defect structures with PBEsol, and then, with r²SCAN, the best at each charge that the defect held. A relaxation stops, often at its first step in the second functional, once it is predicted to gain under 4 meV more in the first or 8 meV in the second, and that gain is counted. One that runs out of steps may have up to 50 meV left. The size correction (after Kumagai and Oba) uses a static permittivity of 12.5 to 15.4 by axis. Of two sites it is on the one that is lowest at a charge of −1, by 0.72 eV in PBEsol. Its other charges were started only there, and on another site its levels may differ.", "VASP then ran DD-RSH-CAM on three of the defect's structures and on the perfect cell, with the atoms held. Those are the states that were stable in r²SCAN or might become so, and the hybrid hasn't tested any other charge. The valence-band top is the perfect cell's highest level, moved by r²SCAN's step from its k-point to the true top, and the gap of 1.5 eV is DD-RSH-CAM's by our DFT code. DD-RSH-CAM's share of exact exchange falls from 100% at short range to 9% at long range, which is the inverse of the crystal's electronic permittivity, and is half way between at 0.4 Å.", "As the Fermi level rises through the gap, the defect's charge goes from +1 to 0, then −1. (+1/0) lies 0.30 eV above the valence-band top and 1.17 eV below the conduction-band bottom. (0/−1) lies 0.38 eV above the valence-band top and 1.09 eV below the conduction-band bottom.", "Counting from the valence-band top, the study from r²SCAN's energies, in HSE06's gap of 1.5 eV, has (+1/0) at 0.20 eV; (0/−1) at 0.35 eV. That puts (+1/0) 1.27 eV and (0/−1) 1.12 eV below HSE06's conduction-band bottom.", "At a charge of −1, it has 3 As at 2.38 to 2.42 Å and 1 Mg at 2.77 Å, where As had 3 As at 2.42 to 2.47 Å and 1 Mg at 2.96 Å. At a charge of 0, with one unpaired electron and 37% of the atoms' spin on one Si, it has 3 As at 2.34 to 2.39 Å, where As had 3 As at 2.42 to 2.47 Å. At a charge of +1, it has 3 As at 2.28 to 2.34 Å, where As had 3 As at 2.42 to 2.47 Å, and lies 0.8 Å off the site.", "The charge 0 is stable by only 0.04 eV, which is within this method's error, so it may not be stable at all."]}, "run_times": {"this_property": ["Our DFT code, r²SCAN DFPT permittivity and Born charges with their ground state (20 atoms, 50 k-points, further k-points of its own for the field's response): 73 s on 16 vCPUs (AMD EPYC).", "Our DFT code, RPA@r²SCAN dielectric matrix at one q-point with its ground state (20 atoms, 2 k-points, 1,959 empty bands, 150 eV screening cutoff): 1.7 min on 16 vCPUs (Intel Xeon).", "Our DFT code, DD-RSH-CAM single point (20 atoms, 36 k-points): 3.8 min on 16 vCPUs (Intel Xeon).", "Our DFT code, DD-RSH-CAM's screened stand-in single point with band energies (20 atoms, 36 k-points, bands at 3 k-points): 10 min on 16 vCPUs (Intel Xeon).", "Our DFT code, r²SCAN single point (20 atoms, 18 k-points): 17 s on 4 vCPUs (Intel Xeon).", "Our DFT code, HSE06 single point with band energies (20 atoms, 36 k-points, bands at 3 k-points): 4.5 min on 16 vCPUs (Intel Xeon).", "Our DFT code, r²SCAN single point with band energies (20 atoms, 36 k-points, bands at 4 k-points): 36 s on 4 vCPUs (Intel Xeon).", "Our DFT code, r²SCAN DFPT Γ-point phonons, permittivity and Born charges with their ground state (20 atoms, 50 k-points, further k-points of its own for the field's response): 3.2 min on 16 vCPUs (AMD EPYC).", "pydefect, finite-size charge corrections, 11 runs: 2 to 3 s each on 4 vCPUs (AMD EPYC), summing to 23 s.", "Its runs, timed or not, include those on the perfect crystal, and the semilocal search for the defect's structures."]}}